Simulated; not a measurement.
{"formula": "AuRu(PO4)2", "space_group": "P-1", "property": "infrared spectrum", "method": {"name": "r²SCAN, from the harmonic vibrations at Γ and the Born charges, with those charges from Berry phases, and with the electronic permittivity in HSE06", "program": "dft", "known_error": "In our tests of r²SCAN on 200 measured infrared and Raman lines of 41 crystals, half of the frequencies were within 1.6% and nine in ten within 7%, soft ones worst, but no intensity was compared with a measurement; none of those tests was on a magnet."}, "notes": ["In our tests HSE06's electronic permittivity was 5% below the measured one in MnO, and 7 to 25% below PBEsol+U's in four oxides.", "By symmetry, the optical modes are 15Ag, seen in Raman spectra alone; and 18Au, seen in infrared spectra alone.", "Only a few kinds of bond are examined in naming a mode's motion, so it may also stretch others.", "The lines are at their harmonic, transverse frequencies. Stability away from Γ wasn't calculated. Intensities are areas, averaged over directions and for a mole of the formula as it's written. A relative one has the largest as 100, and is null where symmetry forbids the line. Only the main shares of the kinetic energy are given.", "The values leave out spin–orbit coupling.", "The remaining notes are on the crystal's structure and ground state.", "The magnetic orders were compared without spin–orbit coupling, which is strong on Ru, and can change which is lowest.", "r²SCAN can choose the wrong magnetic order, or give one to a crystal that really has none."], "caution": "The crystal's structure or ground state is in some doubt; see the notes after the results.", "values": {"infrared_active_lines": 18, "strongest_line_cm-1": 965, "its_intensity_km_per_mol": 5062, "total_intensity_km_per_mol": 14582, "highest_polar_longitudinal_frequency_cm-1": 1186, "lines": [{"frequency_cm-1": 82, "symmetry": "Au", "relative_intensity": 0, "raman_active": false, "kinetic_energy": "Au 55%, O 19%, Ru 19%"}, {"frequency_cm-1": 113, "symmetry": "Au", "relative_intensity": 0, "raman_active": false, "kinetic_energy": "Au 50%, Ru 26%, O 19%"}, {"frequency_cm-1": 141, "symmetry": "Ag", "relative_intensity": null, "raman_active": true, "kinetic_energy": "O 99%", "motion": "turns PO₄ groups"}, {"frequency_cm-1": 147, "symmetry": "Au", "relative_intensity": 3, "raman_active": false, "kinetic_energy": "Au 51%, O 28%"}, {"frequency_cm-1": 171, "symmetry": "Ag", "relative_intensity": null, "raman_active": true, "kinetic_energy": "O 74%, P 26%", "motion": "shifts PO₄ groups"}, {"frequency_cm-1": 181, "symmetry": "Au", "relative_intensity": 0, "raman_active": false, "kinetic_energy": "O 93%", "motion": "turns PO₄ groups"}, {"frequency_cm-1": 210, "symmetry": "Ag", "relative_intensity": null, "raman_active": true, "kinetic_energy": "O 78%, P 22%", "motion": "shifts PO₄ groups"}, {"frequency_cm-1": 235, "symmetry": "Au", "relative_intensity": 0, "raman_active": false, "kinetic_energy": "O 96%", "motion": "turns PO₄ groups"}, {"frequency_cm-1": 261, "symmetry": "Ag", "relative_intensity": null, "raman_active": true, "kinetic_energy": "O 92%"}, {"frequency_cm-1": 282, "symmetry": "Au", "relative_intensity": 1, "raman_active": false, "kinetic_energy": "O 59%, Ru 24%"}, {"frequency_cm-1": 283, "symmetry": "Ag", "relative_intensity": null, "raman_active": true, "kinetic_energy": "O 79%, P 21%", "motion": "shifts PO₄ groups"}, {"frequency_cm-1": 299, "symmetry": "Au", "relative_intensity": 10, "raman_active": false, "kinetic_energy": "Ru 49%, O 47%"}, {"frequency_cm-1": 338, "symmetry": "Au", "relative_intensity": 10, "raman_active": false, "kinetic_energy": "O 62%, Ru 30%"}, {"frequency_cm-1": 356, "symmetry": "Ag", "relative_intensity": null, "raman_active": true, "kinetic_energy": "O 89%"}, {"frequency_cm-1": 403, "symmetry": "Au", "relative_intensity": 8, "raman_active": false, "kinetic_energy": "O 64%, Ru 25%"}, {"frequency_cm-1": 438, "symmetry": "Ag", "relative_intensity": null, "raman_active": true, "kinetic_energy": "O 99%", "motion": "bends PO₄ groups"}, {"frequency_cm-1": 459, "symmetry": "Ag", "relative_intensity": null, "raman_active": true, "kinetic_energy": "O 94%", "motion": "bends PO₄ groups"}, {"frequency_cm-1": 478, "symmetry": "Au", "relative_intensity": 4, "raman_active": false, "kinetic_energy": "O 66%, P 17%, Ru 15%"}, {"frequency_cm-1": 494, "symmetry": "Au", "relative_intensity": 11, "raman_active": false, "kinetic_energy": "O 89%", "motion": "bends PO₄ groups"}, {"frequency_cm-1": 501, "symmetry": "Ag", "relative_intensity": null, "raman_active": true, "kinetic_energy": "O 64%, P 36%", "motion": "bends PO₄ groups"}, {"frequency_cm-1": 511, "symmetry": "Au", "relative_intensity": 5, "raman_active": false, "kinetic_energy": "O 57%, P 35%", "motion": "bends PO₄ groups"}, {"frequency_cm-1": 542, "symmetry": "Ag", "relative_intensity": null, "raman_active": true, "kinetic_energy": "O 67%, P 33%", "motion": "bends PO₄ groups"}, {"frequency_cm-1": 559, "symmetry": "Au", "relative_intensity": 2, "raman_active": false, "kinetic_energy": "O 68%, P 24%", "motion": "bends PO₄ groups"}, {"frequency_cm-1": 627, "symmetry": "Ag", "relative_intensity": null, "raman_active": true, "kinetic_energy": "O 69%, P 31%", "motion": "bends PO₄ groups"}, {"frequency_cm-1": 659, "symmetry": "Au", "relative_intensity": 4, "raman_active": false, "kinetic_energy": "O 65%, P 28%", "motion": "bends PO₄ groups"}, {"frequency_cm-1": 849, "symmetry": "Au", "relative_intensity": 60, "raman_active": false, "kinetic_energy": "O 69%, P 31%", "motion": "stretches P–O antisymmetrically"}, {"frequency_cm-1": 883, "symmetry": "Ag", "relative_intensity": null, "raman_active": true, "kinetic_energy": "O 72%, P 28%", "motion": "stretches P–O antisymmetrically"}, {"frequency_cm-1": 958, "symmetry": "Ag", "relative_intensity": null, "raman_active": true, "kinetic_energy": "O 67%, P 33%", "motion": "stretches P–O antisymmetrically"}, {"frequency_cm-1": 965, "symmetry": "Au", "relative_intensity": 100, "raman_active": false, "kinetic_energy": "O 64%, P 36%", "motion": "stretches P–O antisymmetrically"}, {"frequency_cm-1": 999, "symmetry": "Au", "relative_intensity": 28, "raman_active": false, "kinetic_energy": "O 91%", "motion": "stretches P–O"}, {"frequency_cm-1": 1025, "symmetry": "Ag", "relative_intensity": null, "raman_active": true, "kinetic_energy": "O 96%", "motion": "stretches P–O"}, {"frequency_cm-1": 1075, "symmetry": "Au", "relative_intensity": 39, "raman_active": false, "kinetic_energy": "O 66%, P 34%", "motion": "stretches P–O antisymmetrically"}, {"frequency_cm-1": 1125, "symmetry": "Ag", "relative_intensity": null, "raman_active": true, "kinetic_energy": "O 60%, P 40%", "motion": "stretches P–O antisymmetrically"}]}, "structure": {"cell": {"a": 4.694, "b": 4.998, "c": 7.328, "alpha": 81.32, "beta": 87, "gamma": 64.5}, "sites": [["Au", "1a", 0, 0, 0], ["Ru", "1b", 0, 0, 0.5], ["P", "2i", 0.3524, 0.3135, 0.712], ["O", "2i", 0.2253, 0.2243, 0.5542], ["O", "2i", 0.2278, 0.2586, 0.9016], ["O", "2i", 0.2771, 0.8756, 0.2825], ["O", "2i", 0.2886, 0.6448, 0.6674]], "relaxed_in": "r²SCAN", "starting_structure": "a calculated one from the Alexandria database"}, "ground_state": {"method": "r²SCAN", "program": "dft", "energy_above_hull_meV_per_atom": 60, "magnetic_order": "antiferromagnetic"}, "notes_on_the_results": {"notes": ["The Born charges, as means over directions and each element's atoms, are 2.45 for Au, 4.47 for Ru, 4.78 for P and −2.06 for O. A line's dipole needn't follow from the mean Born charges, since their principal values run from 0.63 to 4.09 for Au, from 2.21 to 6.26 for Ru, from 3.56 to 5.45 for P and from −4.93 to −0.83 for O.", "The remaining notes are on the crystal's structure and ground state.", "The crystal's relaxation began in space group C2/m with 12 atoms in the primitive cell, and didn't keep that symmetry.", "Against the structure on which the magnetic orders were first compared, the lowest one's relaxation strains the crystal by up to 7.1% and shifts atoms by up to 0.40 Å.", "Without a U, the gap in r²SCAN of a compound with moments on an open d shell can be several times too narrow."]}, "run_times": {"this_property": ["r²SCAN finite-difference Γ-point phonons with their ground state (24 atoms, 144 k-points, spin-polarised): 10 min on 16 vCPUs (AMD EPYC).", "r²SCAN single point with Berry-phase polarisation, 37 runs (24 atoms, 200 k-points, spin-polarised): 34 s to 2.6 min each on 16 vCPUs, summing to 63 min.", "HSE06 single point (24 atoms, 32 k-points, spin-polarised): 73 s on 16 vCPUs (Intel Xeon).", "HSE06 DFPT permittivity and Born charges with their ground state (24 atoms, 32 k-points, further k-points of its own for the field's response, spin-polarised): 15 min on 32 vCPUs (Intel Xeon).", "Together these used 28 vCPU-hours."]}}